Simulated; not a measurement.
{"formula": "FeCo4Al3", "space_group": "P4/mmm", "property": "relaxed structure and formation energy", "method": {"name": "r²SCAN", "program": "dft", "known_error": "On magnetic metals in our tests, it missed measured formation enthalpies by 0.08 eV per atom and volumes by 2% on average. Its competing phases and elements may have used one too. Put on one zero, their energies agreed within 0.13 meV per atom in nine of ten, but about one magnetic run in fifty ended in another state."}, "notes": ["A learned potential took the relaxation's first steps, and DFT finished it. No distortion of lower symmetry was looked for, except any that an order of spins or orbitals brings, so the crystal may be unstable against one.", "The hull is built from a list of measured and predicted phases of these elements, in the same method. Most of those were relaxed by a learned potential and then loosely by DFT, which in a few left the potential's cell as it was.", "In our tests the cohesive energies of 22 transition metals missed by 0.4 eV per atom on average, and a compound carries its elements' errors in proportion.", "The states at the Fermi level are averaged over about 0.1 eV.", "A label such as Co1 counts that element's sites, in the structure's order.", "The formation energy is relative to ferromagnetic bcc Fe, ferromagnetic fcc Co (lower in r²SCAN than its usual form) and fcc Al.", "Our list of phases has no other structure of this formula, so none was compared.", "r²SCAN puts the magnetic metals Cr, Fe and Co too low in energy beside many of their compounds, so one that has been made can seem unstable, most of all where that element is among its competing phases. In our tests, the formation energies of CoSb, Co₂P, Zr₂Co, HfCo₂, FeGe, FeSi and Cr₃Si lay about 0.1 to 0.2 eV per atom above measured ones, but those of Pt's alloys with Cr or Fe (CrPt₃, FePt, FePt₃ and Fe₃Pt) lay about as far below.", "r²SCAN can give a metal moments that are too large, or that the real one lacks, and can choose the wrong order."], "caution": "Some of these results are doubtful; see the notes after them.", "structure": {"cell": {"a": 2.827, "c": 11.403}, "sites": [["Fe", "1a", 0, 0, 0], ["Co", "2h", 0.5, 0.5, 0.1208], ["Co", "2h", 0.5, 0.5, 0.3754], ["Al", "1b", 0, 0, 0.5], ["Al", "2g", 0, 0, 0.2493]], "relaxed_in": "r²SCAN", "before_relaxation": {"source": "a calculated one from the Alexandria database", "space_group": "P4/mmm", "cell": {"a": 2.853, "c": 11.414}, "sites": [["Fe", "1a", 0, 0, 0], ["Co", "2h", 0.5, 0.5, 0.1204], ["Co", "2h", 0.5, 0.5, 0.3746], ["Al", "1b", 0, 0, 0.5], ["Al", "2g", 0, 0, 0.2489]]}}, "values": {"formation_energy_eV_per_atom": -0.445, "energy_above_hull_meV_per_atom": 21, "cohesive_energy_eV_per_atom": 4.74, "band_gap_eV": 0.0, "states_at_fermi_level_per_eV_per_atom": 0.23, "unenhanced_sommerfeld_coefficient_mJ_per_K2_per_mol_of_atoms": 0.54, "density_g_per_cm3": 6.79, "volume_Å3_per_atom": 11.39, "magnetic_order": "ferromagnetic", "kind_of_order_is_decided_in_this_method": false, "net_moment_μB_per_formula_unit": 5.45, "dimensions_of_bonding": 3, "is_polar": false, "nearest_neighbours_Å": {"Fe–Co": 2.43, "Co–Al": 2.45}, "neighbours": {"Fe": "8 Co at 2.43 Å, 4 Fe at 2.83 Å and 2 Al at 2.84 Å", "Co1": "4 Fe at 2.43 Å, 4 Al at 2.48 Å and 6 Co (1 at 2.76, 4 at 2.83 and 1 at 2.90 Å)", "Co2": "8 Al (4 at 2.45 and 4 at 2.46 Å) and 6 Co (4 at 2.83, 1 at 2.84 and 1 at 2.90 Å)", "Al1": "8 Co at 2.45 Å and 6 Al (4 at 2.83 and 2 at 2.86 Å)", "Al2": "8 Co (4 at 2.46 and 4 at 2.48 Å), 5 Al (4 at 2.83 and 1 at 2.86 Å) and 1 Fe at 2.84 Å"}, "lowest_mixture_of_other_formulas": [{"formula": "CoAl", "space_group": "Pm-3m", "share_of_atoms": 0.5, "formation_energy_eV_per_atom": -0.537, "structure_is_from": "the Materials Project"}, {"formula": "Co2FeAl", "space_group": "Fm-3m", "share_of_atoms": 0.5, "formation_energy_eV_per_atom": -0.393, "structure_is_from": "the Materials Project"}], "energy_above_that_mixture_meV_per_atom": 21}, "notes_on_the_results": {"notes": ["Another state ties with parallel spins, which are shown by convention.", "The relaxed crystal is itself among the listed phases, one from Alexandria.", "The magnetic order is undecided, since the lowest states are too close to rank with confidence.", "Its electrons could fill whole bands, but these overlap the next by at least 1.66 eV."]}, "run_times": {"relaxation_and_ground_state": ["The learned potential PET-OMat, first guess at the structure, which DFT may not use (8 atoms): 8 s on 4 vCPUs (AMD EPYC).", "r²SCAN single point, 12 runs: from 6 s (8 atoms, 324 k-points, light settings) to 1.8 min (32 atoms, 128 k-points, spin-polarised, light settings) on 4 vCPUs, summing to 5.2 min.", "r²SCAN single point, 8 runs (16 atoms, spin-polarised): from 10 s (196 k-points, light settings) to 27 s (648 k-points) on 16 vCPUs (AMD EPYC), summing to 2.3 min.", "r²SCAN relaxation (8 atoms, 392 k-points, spin-polarised, 6 steps): 15 s on 4 vCPUs (Intel Xeon 6975P-C).", "r²SCAN relaxation, 2 runs (16 atoms, spin-polarised): 18 s (200 k-points, 6 steps) and 24 s (648 k-points, 5 steps) on 16 vCPUs (AMD EPYC).", "r²SCAN single point, 3 runs (spin-polarised, light settings): from 93 s (8 atoms, 324 k-points) to 2.8 min (16 atoms, 162 k-points) on 4 vCPUs (AMD EPYC), summing to 6.5 min.", "r²SCAN single point with band energies (8 atoms, 1,296 k-points, bands at 241 k-points, spin-polarised): 49 s on 4 vCPUs (Intel Xeon 6975P-C).", "Together these used 99 vCPU-minutes."]}}